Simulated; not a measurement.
{"formula": "NaEuS2", "space_group": "R-3m", "property": "band gap", "method": {"name": "HSE06, without phonons or spin–orbit coupling", "program": "dft", "known_error": "We have no test on trivalent europium, whose empty 4f level may set the gap, and in our tests on three chalcogenides of divalent europium, whose gaps start from 4f levels, HSE06 was 1 to 1.5 eV narrower than the measured gap."}, "notes": ["The least direct gap is taken within one spin.", "HSE06 with spin–orbit coupling isn't set up here for magnets.", "Spin–orbit coupling, which is left out, splits a partly filled f shell, and may change this gap markedly.", "Coordinates of k are in the reciprocal axes of the conventional cell.", "The remaining notes are on the crystal's structure and ground state.", "r²SCAN can make the volume of a compound of divalent Eu 5% too small. It also binds trivalent Eu too weakly, by about 0.6 eV for each Eu atom beyond its usual error, in our test against measurement.", "r²SCAN can choose the wrong magnetic order in a metal."], "caution": "The crystal's structure or ground state is in some doubt; see the notes after the results.", "structure": {"cell": {"a": 4.108, "c": 19.548}, "sites": [["Na", "3a", 0, 0, 0], ["Eu", "3b", 0, 0, 0.5], ["S", "6c", 0, 0, 0.2437]], "relaxed_in": "r²SCAN", "starting_structure": "a calculated one from the Materials Project"}, "values": {"band_gap_eV": 1.02, "gap_type": "indirect", "valence_top_at": "Γ", "conduction_bottom_at": "zone-boundary point k = (0.5, 0, 0.5)", "least_direct_gap_eV": 1.51, "least_direct_gap_at": "zone-boundary point k = (0, 0, 1.5)", "band_gap_with_spin_orbit_eV": null}, "ground_state": {"method": "r²SCAN", "program": "dft", "energy_above_hull_meV_per_atom": 38, "band_gap_eV": 0.0, "magnetic_order": "ferromagnetic", "kind_of_order_is_decided_in_this_method": false}, "notes_on_the_results": {"notes": ["Both edges belong to the majority spin.", "The structure was relaxed as a metal's, since r²SCAN leaves it no gap.", "The remaining notes are on the crystal's structure and ground state.", "Learned potentials relaxed some other structures of this formula and put them higher, and DFT didn't calculate them, so one may still be lower.", "Its Eu has a moment of about 6 μB, which marks it as trivalent, or nearly so. The real trivalent ion has no moment in its ground state, since its orbital moment, which is left out here, cancels its spin. r²SCAN also puts its one empty majority-spin 4f level at or just above the Fermi level, which closes any real gap or makes it far too narrow.", "The magnetic order is undecided, since the lowest states are too close to rank with confidence.", "r²SCAN puts europium's filled 4f states too high, which often closes a gap, and then makes its magnetic order unreliable. In that functional the crystal's electrons nearly fill whole bands, so the real one may well be a semiconductor."]}, "run_times": {"this_property": ["HSE06 single point with band energies (4 atoms, 196 k-points, bands at 4 k-points, spin-polarised): 25 s on 16 vCPUs (AMD EPYC)."]}}